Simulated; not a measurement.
{"formula": "FeO(OH)", "space_group": "Pmn2_1", "property": "magnetic ground state among collinear orders", "method": {"name": "r²SCAN+U (U = 2.5 eV on Fe)", "program": "dft", "known_error": "On oxides and halides with a U in our tests, it told rightly whether a magnet has a net moment or is an antiferromagnet in 158 of 184, missed measured ordered moments by 0.3 μB on average, and gave an order to 10 of 11 that really have none. Its competing phases and elements may have used one too. Put on one zero, their energies agreed within 0.13 meV per atom in nine of ten, but about one magnetic run in fifty ended in another state."}, "notes": ["The moments are spins alone, and a site's is that within a sphere whose radius is about 0.4 of its atom's shortest bond.", "A label such as O1 counts that element's sites, in the structure's order.", "The measured crystal that matches it was made under high pressure, and may be only metastable at normal pressure.", "A real form can lie above another if it is made at high pressure or temperature. DFT can also misrank two forms, as r²SCAN puts rutile above anatase, and hcp Co above bcc.", "In our tests on oxides, the gap in r²SCAN with a U missed measured ones by 0.5 eV on average, and was about as often too wide as too narrow."], "caution": "Some of these results are doubtful; see the notes after them.", "values": {"magnetic_order": "antiferromagnetic", "kind_of_order_is_decided_in_this_method": true, "net_moment_μB_per_formula_unit": 0.0, "site_moments_μB": {"Fe": [3.91, -3.91], "O1": [0.09, -0.09], "O2": [0.04, -0.04]}, "list_of_orders": [{"order": "the ground state's order (spins opposed in none of the Fe–Fe pairs at 3.03 Å, all at 3.53 Å, all at 3.82 Å and none at 4.45 Å)", "energy_meV_per_magnetic_atom": -182}, {"order": "spins opposed in half of the Fe–Fe pairs at 3.03 Å, 3/4 at 3.53 Å, 3/4 at 3.82 Å and none at 4.45 Å", "energy_meV_per_magnetic_atom": -144}, {"order": "spins opposed in none of the Fe–Fe pairs at 3.03 Å, all at 3.53 Å, none at 3.82 Å and all at 4.45 Å", "energy_meV_per_magnetic_atom": -143}, {"order": "spins opposed in half of the Fe–Fe pairs at 3.03 Å, 3/4 at 3.53 Å, 1/4 at 3.82 Å and all at 4.45 Å", "energy_meV_per_magnetic_atom": -125}, {"order": "spins opposed in all of the Fe–Fe pairs at 3.03 Å, half at 3.53 Å, half at 3.82 Å and all at 4.45 Å", "energy_meV_per_magnetic_atom": -105}, {"order": "parallel spins", "energy_meV_per_magnetic_atom": 0}]}, "structure": {"cell": {"a": 3.011, "b": 4.457, "c": 4.967}, "sites": [["Fe", "2a", 0, 0.2197, 0], ["O", "2a", 0, 0.0068, 0.3399], ["O", "2a", 0, 0.4955, 0.6447], ["H", "2a", 0, 0.3199, 0.5202]], "relaxed_in": "r²SCAN+U (U = 2.5 eV on Fe)", "starting_structure": "a measured one from the Crystallography Open Database"}, "ground_state": {"method": "r²SCAN+U", "program": "dft", "energy_above_hull_meV_per_atom": 6}, "notes_on_the_results": {"notes": ["By their coarse meshes of k-points, the list's energies can be several meV off.", "The crystal lies 6 meV per atom above another structure of this formula, a measured one (COD 2211652) in space group Pnma.", "Spins are parallel out to 3.01 Å, and opposed in all of the Fe–Fe pairs at 3.50 Å and in all at 3.83 Å. The spins form alternating (001) layers, 2.5 Å apart.", "This is the lowest state found from 13 collinear starts. The list's distances and energies, per Fe, are from rougher runs with fewer k-points, on the structure relaxed from parallel spins. With the two compared states relaxed and with the full k-points, this state lies 192 meV per Fe below parallel spins. The list leaves out further states, from −103 up."]}}